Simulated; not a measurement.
{"property": "migration barrier of a dopant or an impurity", "host": "Si3N4", "host_structure": "β-phase", "guest": "Pt", "defect": "interstitial Pt", "charge": 0, "unpaired_electrons": 0, "choice_of_charge": "A rough first look in r²SCAN tried the charges +2, +1 and 0. This one was taken as the lowest of those over part of the gap. It needn't be the stable one at a given Fermi level.", "definition": "The highest point of the lowest path that was found on which the guest can travel without end in at least one direction, counted from the defect's lowest form (a form is a relaxed local minimum), at a fixed charge and spin. As for diffusion in equilibrium, the path needn't pass through that form, though a guest that starts there has to get out of it first. The guest may take a host atom's site while that atom stays beside it (within 3.3 Å for the lowest form, unless the path has a lower one, and about 4.3 Å on the way, or 0.3 Å more in the larger cell). It leaves out the energy to form the defect, and any trapping at others.", "method": "Plane-wave PAW DFT in our DFT code, on the host's r²SCAN lattice, with the supercell fixed and all atoms free. Forms were relaxed from many starts and joined by climbing-image elastic bands, in r²SCAN at 420 eV, in 126 sites with one mean-value k-point. The search then went on from its low forms and hops in 280 sites with the Γ point. In all it took 58 relaxations and 26 bands in r²SCAN. r²SCAN's barrier is from single points on the deciding structures, at 520 eV with one mean-value k-point. HSE06's adds to each of those the change from r²SCAN to HSE06 in the 126-site cell, where both relaxed the forms and the bands. HSE06 had no search of its own. The barrier has no spin polarisation. Single points at 420 eV, with the searches' k-points, then tested the lowest form and the highest saddle against r²SCAN's triplet and, if that lay under 2.5 eV above, against a start with opposite spins. Warnings about magnetism can come from those. There is no zero-point, thermal, spin–orbit or added dispersion term.", "known_errors": "Against measured barriers of interstitials, r²SCAN missed 13 in covalent semiconductors, mostly silicon, by 0.11 eV on average (at worst 0.75 too low); 5 of H, Li and He in TiO₂, SnO₂ and In₂O₃ by 0.42 eV on average (at worst 1.15 too low); and 10 loosely measured ones, most in nitrides, by 0.43 eV on average (at worst 1.15 too low). HSE06 did about as well. None was of a halogen or in HfO₂, ZrO₂ or Al₂O₃, and a measured barrier can include trapping or be along a harder direction. The search can miss a lower form or path. A second one, with other random starts and twice the effort, moved 3 of 97 barriers by over 0.1 eV. VASP, on the same structures, came within 0.02 eV of 18 r²SCAN barriers of closed-shell defects in hosts with a gap, on average, and 0.11 at worst.", "migration_barrier_eV": {"r2SCAN": 0.48, "HSE06": 0.48}, "r2SCAN_barrier_is_for_travel": "along [0 0 1]", "directions": {"about": "These are r²SCAN's as relaxed, and those by extent count from form A. Directions and planes are in the conventional cell, and stand for their equivalents, which together may span more dimensions than one path does. All but the lowest had a lighter search, and so are upper bounds.", "r2SCAN_barriers_by_extent_of_travel_eV": {"along [0 0 1]": 0.48}}, "path": {"about": "Structures and energies here are r²SCAN's as relaxed, before the final single points, and energies count from form A. A letter stands for all of a form's copies by symmetry, and a hop may be taken either way. Up to five of the lowest forms are listed, with those on the path. Other atoms than those named may lie well off their sites.", "forms": {"A": {"r2SCAN_energy_eV": 0.0, "is": "Pt between the sites. Nearest to the guest are 3 N at 2.35 to 2.40 Å, 3 Si at 2.64 to 2.70 Å and at least 6 N at 2.91 to 2.92 Å."}, "B": {"r2SCAN_energy_eV": 4.04, "is": "Pt between the sites. Nearest to the guest are 2 N at 2.02 to 2.20 Å, 4 Si at 2.15 to 2.38 Å and 2 N at 2.52 Å."}, "C": {"r2SCAN_energy_eV": 4.12, "is": "Pt between the sites. Nearest to the guest are 2 N at 1.99 to 2.10 Å, 2 Si at 2.13 to 2.20 Å and 1 N at 2.45 Å."}, "D": {"r2SCAN_energy_eV": 4.23, "is": "Pt between the sites. Nearest to the guest are 2 N at 1.97 Å and 6 Si at 2.37 to 2.38 Å."}}, "hops": [{"hop": 1, "between": ["A", "A"], "largest_moves": "Pt by 1.4 Å", "r2SCAN_energies_along_it_eV": [0.0, 0.21, 0.48, 0.21, 0.0], "is_the_highest": true}], "a_sequence_of_hops_that_repeats": [1], "at_the_highest_saddle": "Nearest to the guest are 2 N at 2.32 Å, 4 N at 2.71 to 2.72 Å and at least 6 Si at 2.75 to 2.81 Å."}, "r2SCAN_as_relaxed_by_sites_in_the_supercell_eV": {"126": 0.5, "280": 0.48, "126, for the larger cell's form and saddle": 0.5}, "structures": {"about": "The cells are the host's r²SCAN ones. The atoms are those within 4.5 Å of the guest, in Å from it, as r²SCAN relaxed them. The saddle needn't lie beside the lowest form.", "space_group": "P6_3/m (176)", "conventional_cell_ang": [[7.605, 0.0, 0.0], [-3.803, 6.587, 0.0], [0.0, 0.0, 2.906]], "supercell_ang": [[0.0, 0.0, 14.528], [15.211, 0.0, 0.0], [-7.606, 13.173, 0.0]], "lowest_form": ["Pt 0.00 0.00 0.00", "N -0.98 2.14 0.00", "N -1.35 -1.96 0.00", "N 2.39 -0.24 0.00", "Si -2.41 1.09 0.00", "Si 2.19 1.52 0.00", "Si 0.26 -2.69 0.00", "N -2.49 0.18 -1.49", "N -2.49 0.18 1.49", "N 1.44 2.04 1.48", "N 1.44 2.04 -1.49", "N 1.08 -2.28 1.48", "N 1.08 -2.28 -1.48", "Si -0.18 2.66 1.48", "Si -0.18 2.66 -1.48", "Si -2.21 -1.53 1.47", "Si -2.21 -1.53 -1.48", "Si 2.44 -1.19 1.47", "Si 2.43 -1.19 -1.47", "N -1.01 2.14 2.91", "N -1.01 2.14 -2.91", "N -1.35 -1.99 2.91", "N -1.35 -1.99 -2.91", "N 2.40 -0.22 2.91", "N 2.40 -0.22 -2.91", "Si -2.43 1.14 2.92", "Si -2.43 1.14 -2.92", "Si 2.24 1.51 2.92", "Si 2.24 1.51 -2.92", "Si 0.23 -2.71 2.92", "Si 0.23 -2.71 -2.92", "N -3.78 2.17 0.00", "N 3.81 2.17 0.00", "N 0.01 -4.41 0.00"], "highest_saddle": ["Pt 0.00 0.00 0.00", "N -0.94 2.01 0.69", "N 0.94 -2.01 -0.69", "N -1.50 -2.12 0.76", "N 1.50 2.12 -0.76", "N -2.60 0.19 -0.76", "N 2.60 -0.19 0.76", "Si -0.17 2.64 -0.77", "Si 0.17 -2.64 0.77", "Si 2.47 -1.10 -0.72", "Si -2.47 1.10 0.71", "Si 2.25 1.53 0.71", "Si -2.25 -1.53 -0.72", "N 1.03 -2.16 2.20", "N -1.03 2.16 -2.20", "N 1.42 1.98 2.18", "N -1.42 -1.98 -2.18", "N -2.45 0.17 2.18", "N 2.45 -0.17 -2.18", "Si -0.18 2.62 2.18", "Si 0.18 -2.62 -2.18", "Si 2.46 -1.15 2.19", "Si -2.46 1.15 -2.19", "Si 2.26 1.56 -2.20", "Si -2.26 -1.56 2.20", "N -1.01 2.13 3.62", "N 1.01 -2.13 -3.62", "N -1.39 -1.98 3.64", "N 1.39 1.98 -3.64", "N 2.42 -0.20 3.64", "N -2.42 0.20 -3.64", "N -0.01 4.36 -0.73", "N 0.01 -4.36 0.73", "N -3.80 2.20 0.74", "N 3.80 -2.20 -0.74", "N 3.84 2.21 0.73", "N -3.84 -2.21 -0.73"]}, "warnings_in_any_run_including_those_set_aside": {"cutoff_below_recommended": "The cutoff of 420 eV is below the recommended 500 eV.", "lost_moment": "An atom or the cell lost its initial magnetic moment.", "changed_spin": "The magnetic moment of an atom or the cell changed by 0.2 Bohr magnetons between two SCF runs.", "neb_end_point": "The last end point is at least 0.190 eV higher than another geometry on the same side of the energy maximum, so the barrier from this end point is underestimated.", "neb_electronic_states": "The barrier may be based on energies from two different electronic states."}, "run_times": ["a first look at one charge, with several r²SCAN relaxations side by side, in our DFT code (127 atoms): 352 s on 16 vCPUs (AMD EPYC).", "a stretch of the search, which is many r²SCAN relaxations and elastic bands, in our DFT code, 2 runs (127 to 281 atoms): 910 to 2,660 s each on 16 vCPUs (AMD EPYC).", "r²SCAN single point, in our DFT code, 2 runs (127 atoms): 27 to 45 s each on 16 vCPUs (AMD EPYC).", "r²SCAN single point, at the higher cutoff and on the finer mesh, in our DFT code, 2 runs (281 atoms): 33 to 54 s each on 16 vCPUs (AMD EPYC).", "relaxations in r²SCAN and then in HSE06, in our DFT code (127 atoms): 91 s on 16 vCPUs (AMD EPYC).", "elastic bands in r²SCAN and then in HSE06, with their ends' relaxations, in our DFT code (127 atoms): 245 s on 16 vCPUs (AMD EPYC).", "HSE06 single point, in our DFT code (127 atoms): 73 s on 16 vCPUs (AMD EPYC).", "r²SCAN single points that test a closed shell against spin-polarised states, in our DFT code (281 atoms): 216 s on 16 vCPUs (AMD EPYC).", "r²SCAN and HSE06 single points that test a closed shell against spin-polarised states, in our DFT code, 2 runs (127 atoms): 412 to 444 s each on 16 vCPUs (AMD EPYC)."]}